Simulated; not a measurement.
{"step": "AlH2* → AlH* + H*", "face": "Al₃Sc(111)", "about": "Part of a network of reactions for the thermal atomic layer deposition of Al3Sc on itself. The slab was cut from the crystal at rev-vdW-DF2's lattice (a = 4.094 Å), and is 7.3 Å thick, with its lowest 50% of atoms held and Al and Sc outermost. In rev-vdW-DF2 it had the lowest surface energy of 9 endings of 5 low-index faces that aren't polar, each in its smallest cell, at chemical potentials midway between those of the film's equilibria with its two neighbouring solids. In rev-vdW-DF2's tests of this slab with Cl, CO and an adatom, a finer k-mesh than the energies' moved an energy of adsorption by up to 0.03 eV (2.3%), a wider cell (where the site was the same) by 0.04 eV (2.8%), and more held layers by 0.11 eV (7.6%), where the percentages are of those energies' mean size.", "method": "Plane-wave PAW DFT in our DFT code. rev-vdW-DF2 made the structures and vibrations, from starts that learned potentials proposed, and r²SCAN+rVV10, optB88-vdW and RPBE are single points on those structures. optB88-vdW is close kin to rev-vdW-DF2, so their agreement shows little, and RPBE has no dispersion, so it binds large fragments too weakly. A star marks what is adsorbed. Each fragment is alone in its cell on a clean face, where a film that grows is crowded and rough. Energies are electronic, with no zero-point energy unless they say so. The slab is Al48Sc16, with its lowest 32 atoms held, in a cell of 1.16 nm² by 25 Å, with a dipole correction. Its k-mesh is 2×2 shifted for structures and 3×3 shifted for energies, which are extrapolated from a Gaussian smearing of 0.2 eV. Each energy had a search for lower electronic states. rev-vdW-DF2's also tested for a magnet, and the other methods have spin only where it found one. Wavenumbers are with the slab held still, so by the reduced mass the stretch of a bond to one of its atoms is too low, by up to about half where that atom is much the lighter. Reactants and products are each at their lowest found, and apart, from runs that aren't among those timed here. Atoms count as bonded within 1.22 times the sum of their covalent radii plus 0.1 Å, and hollows of different stacking aren't told apart.", "search": "The learned potential PET-MAD began 18 scans and 40 guesses with the bonds half made, and refined the lowest, which it also tried at 24 other places. Another learned potential climbed from 32 copies of the lowest tops. DFT tried 2 of the lowest paths, and a lower one may exist. Moves between sites and conformers are taken to be faster than the step. One calculator jumped between all these structures, which is the likely cause of any warning on its trajectory's energy.", "known_errors": ["Against 15 barriers of small molecules on Ru, Rh, Ir and NiAl, derived from measurements (three are those of functionals that match molecular beams, one of them RPBE), the mean absolute error was 0.41 eV (46% of the mean size) in rev-vdW-DF2, 0.50 (55%) in r²SCAN+rVV10, 0.35 (39%) in optB88-vdW and 0.16 (18%) in RPBE. On average rev-vdW-DF2 put the 7 from the gas 0.56 eV (77%) too low, the 5 splittings on the surface 0.29 eV (31%) too low and the 3 recombinations 0.28 eV (22%) too high. In rev-vdW-DF2, 29 differences between them of over 0.2 eV (0.87 on average) were 58% off, and 86% had the right sign. So rev-vdW-DF2 missed our pass mark (0.2 eV and 25%, with differences under 50% off and 85% right in sign). RPBE met it. Trends between faces are barely tested. No measured case had a halogen, a precursor or a large ligand, or was on Mo or a silicide.", "In all 26 whole reactions that were checked against tabulated enthalpies (of metal halides, carbonyls and RuO₄), all four methods put the way from the gaseous precursor to the film too far uphill, by a mean 1.6 to 1.9 eV a molecule (47% to 57% of the mean size). Their spread doesn't show this error, and how it's shared among the steps is unknown.", "A random 162 steps were searched again on PET-MAD alone, about three times as hard and from another seed. In rev-vdW-DF2 its top was over 0.1 eV lower (about 14% of a typical barrier) in 24, and that much higher in 11. Only 10 of the lower ones were converged saddles that lead to the products, and those were at most 0.5 eV lower.", "As a test of the program alone, VASP made r²SCAN+rVV10 single points on the same structures for 1099 steps of smaller fragments without spin. Its barriers differed from our DFT code's by a mean 0.004 eV (0.6% of their mean size), and by at most 0.03."], "outcome": "The top is a saddle that was converged on DFT's forces, with a negative curvature along its mode. DFT relaxations from its two sides gave the structures before and after it. Those could stop at 0.05 eV/Å, so either may be a shelf and no true minimum.", "top_above_the_reactants_eV": {"rev-vdW-DF2": 0.48, "r²SCAN+rVV10": 0.36, "optB88-vdW": 0.51, "RPBE": 0.42, "range": "0.15 eV, 34% of their mean size (0.15 eV without RPBE)"}, "reaction_energy_eV": {"rev-vdW-DF2": -0.07, "r²SCAN+rVV10": -0.22, "optB88-vdW": -0.06, "RPBE": -0.1, "range": "0.16 eV, 142% of their mean size (0.16 eV without RPBE)", "signs": "agree"}, "rates": {"about": "By transition-state theory, at kT/h over the highest in free energy of the top and the two sides, with no tunnelling, diffusion or count of equivalent paths. Where two fragments meet, a constant is per site, and is to be multiplied by both coverages. The adsorbate's atoms vibrate harmonically on a rigid slab, with imaginary modes and those under 50 cm⁻¹ raised to that, which understates the entropy of what is loosely bound.", "°C": [200, 300, 400], "forward": {"rev-vdW-DF2_zero_point_change_to_the_top_eV": -0.06, "rev-vdW-DF2_prefactor_over_the_top_at_300_°C_per_s": "8.5e+12", "log10_rate_constant_per_s": {"rev-vdW-DF2": [8.5, 9.3, 9.9], "r²SCAN+rVV10": [9.8, 10.4, 10.8], "optB88-vdW": [8.1, 9.0, 9.6], "RPBE": [9.1, 9.8, 10.3], "range": [1.7, 1.4, 1.2], "range_without_RPBE": [1.7, 1.4, 1.2]}}, "backward": {"rev-vdW-DF2_zero_point_change_to_the_top_eV": -0.03, "rev-vdW-DF2_prefactor_over_the_top_at_300_°C_per_s": "1.2e+13", "log10_rate_constant_per_s": {"rev-vdW-DF2": [7.5, 8.6, 9.3], "r²SCAN+rVV10": [7.3, 8.3, 9.1], "optB88-vdW": [7.3, 8.4, 9.1], "RPBE": [7.9, 8.8, 9.5], "range": [0.6, 0.5, 0.4], "range_without_RPBE": [0.2, 0.3, 0.2]}}}, "in_rev-vdW-DF2": {"apart": {"AlH2*": "Al to 2 Al and 1 Sc; H to 1 Sc", "AlH*": "Al to 3 Al", "H*": "H to 2 Al and 1 Sc"}, "along_the_path": {"before": {"eV_against_the_top_on_the_structures_mesh": -0.07, "parting_Al1–H3_Å": 1.86, "bonded": "Al to 3 Al; H to 1 Al and 1 Sc"}, "top": {"eV_against_the_top_on_the_structures_mesh": 0.0, "parting_Al1–H3_Å": 2.32, "bonded": "Al to 3 Al; H to 1 Al and 1 Sc"}, "after": {"eV_against_the_top_on_the_structures_mesh": -0.49, "parting_Al1–H3_Å": 4.61, "bonded": "Al to 3 Al; H to 2 Al and 1 Sc"}}, "at_the_top": {"bonds_to_the_slab_Å": {"Al1–Al(s)": [2.58, 2.6, 2.68], "H3–Al(s)": [1.77], "H3–Sc(s)": [2.07]}, "own_bonds_Å": {"Al1–H2": 1.59}, "bader_charge_e": "not given, as its basins were doubtful", "work_function_eV": {"clean": 4.43, "with_it": 4.53}, "d_band_centre_of_the_bonded_atoms_when_clean_eV": 1.95, "largest_move_of_a_slab_atom_Å": 0.29, "wavenumbers_cm-1": "480i 132 161 242 368 397 951 1149 1829", "structure_Å": "Al1 0.00 0.00 1.65; H2 -0.16 0.18 3.23; H3 -1.21 1.90 1.08; Al(s) -0.11 -1.93 -0.09; Al(s) -1.75 0.81 -0.21; Al(s) 1.61 0.88 -0.17; Sc(s) -0.11 3.19 -0.12"}}, "run_times": ["a search for a fragment's poses with the learned potential PET-MAD (67 atoms): 127 s on 16 vCPUs (AMD EPYC).", "a search for a step's saddles with the learned potential PET-MAD (67 atoms): 483 s on 16 vCPUs (AMD EPYC).", "rev-vdW-DF2 search for a saddle and its ends in our DFT code, with the learned potential PET-MAD choosing the steps (67 atoms): 568 s on 16 vCPUs (AMD EPYC).", "rev-vdW-DF2 relaxation of a slab in our DFT code (64 atoms): 17 s on 16 vCPUs (AMD EPYC).", "rev-vdW-DF2 single point on a slab in our DFT code, with a search for lower electronic states, 3 runs (64 to 67 atoms): 14 to 261 s each on 16 vCPUs (AMD EPYC).", "r²SCAN+rVV10 single point on a slab in our DFT code, with a search for lower electronic states, 2 runs (64 to 67 atoms): 59 to 133 s each on 16 vCPUs (AMD EPYC).", "optB88-vdW single point on a slab in our DFT code, with a search for lower electronic states, 2 runs (64 to 67 atoms): 23 to 40 s each on 16 vCPUs (AMD EPYC).", "RPBE single point on a slab in our DFT code, with a search for lower electronic states, 2 runs (64 to 67 atoms): 12 to 24 s each on 16 vCPUs (AMD EPYC).", "searches for saddles and their ends with a learned potential, and not DFT (67 atoms): 11 s on one shared H100.", "rev-vdW-DF2 force constants of an adsorbate by finite differences in our DFT code (67 atoms): 172 s on 16 vCPUs (AMD EPYC)."]}